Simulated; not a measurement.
{"formula": "MnRhIr3", "space_group": "Cm", "property": "relaxed structure and formation energy", "method": {"name": "r²SCAN", "program": "dft", "known_error": "On magnetic metals in our tests, it missed measured formation enthalpies by 0.08 eV per atom and volumes by 2% on average. Its competing phases and elements may have used any of our builds. Put on one zero, their energies agreed within 0.13 meV per atom in nine of ten, but about one magnetic run in fifty ended in another state."}, "notes": ["A learned potential took the relaxation's first steps, and DFT finished it. No distortion of lower symmetry was looked for, except any that an order of spins or orbitals brings, so the crystal may be unstable against one.", "The values with spin–orbit coupling rest on a further run, with no atom moved and the spins started along c. All the others leave it out.", "The hull is built from a list of measured and predicted phases of these elements, in the same method. Most of those were relaxed by a learned potential and then loosely by DFT, which in a few left the potential's cell as it was.", "In our tests the cohesive energies of 22 transition metals missed by 0.4 eV per atom on average, and a compound carries its elements' errors in proportion.", "The states at the Fermi level are averaged over about 0.1 eV.", "A label such as Mn1 counts that element's sites, in the structure's order.", "The formation energy is relative to antiferromagnetic δ-Mn (lower in r²SCAN than its usual form), fcc Rh and fcc Ir.", "Our list of phases has no other structure of this formula, so none was compared.", "r²SCAN can give a metal moments that are too large, or that the real one lacks, and can choose the wrong order."], "structure": {"cell": {"a": 13.723, "b": 3.835, "c": 5.393, "beta": 100.75}, "sites": [["Mn", "2a", 0, 0, 0], ["Mn", "2a", 0.402, 0, 0.6977], ["Rh", "2a", 0.6015, 0, 0.8021], ["Rh", "2a", 0.8015, 0, 0.3976], ["Ir", "2a", 0.2012, 0, 0.1005], ["Ir", "2a", 0.2017, 0, 0.5997], ["Ir", "2a", 0.4028, 0, 0.1985], ["Ir", "2a", 0.6011, 0, 0.3017], ["Ir", "2a", 0.802, 0, 0.8981], ["Ir", "2a", 1.0016, 0, 0.4998]], "relaxed_in": "r²SCAN", "before_relaxation": {"source": "a calculated one from the Alexandria database", "space_group": "Cm", "cell": {"a": 13.774, "b": 3.846, "c": 5.409, "beta": 100.44}, "sites": [["Mn", "2a", 0, 0, 0], ["Mn", "2a", 0.3965, 0, 0.6798], ["Rh", "2a", 0.5962, 0, 0.7933], ["Rh", "2a", 0.7992, 0, 0.3882], ["Ir", "2a", 0.1976, 0, 0.0888], ["Ir", "2a", 0.1996, 0, 0.5906], ["Ir", "2a", 0.4017, 0, 0.1807], ["Ir", "2a", 0.597, 0, 0.2874], ["Ir", "2a", 0.8029, 0, 0.8851], ["Ir", "2a", 0.9975, 0, 0.4964]]}}, "values": {"formation_energy_eV_per_atom": -0.187, "energy_above_hull_meV_per_atom": 20, "cohesive_energy_eV_per_atom": 6.2, "band_gap_eV": 0.0, "states_at_fermi_level_per_eV_per_atom": 0.84, "unenhanced_sommerfeld_coefficient_mJ_per_K2_per_mol_of_atoms": 1.97, "density_g_per_cm3": 17.49, "volume_Å3_per_atom": 13.94, "magnetic_order": "antiferromagnetic", "kind_of_order_is_decided_in_this_method": true, "net_moment_μB_per_formula_unit": 0.0, "formation_energy_with_spin_orbit_eV_per_atom": -0.195, "band_gap_with_spin_orbit_eV": 0.0, "states_at_fermi_level_with_spin_orbit_per_eV_per_atom": 0.82, "dimensions_of_bonding": 3, "is_polar": true, "nearest_neighbours_Å": {"Ir–Ir": 2.67, "Mn–Ir": 2.67, "Mn–Rh": 2.69, "Rh–Ir": 2.7}, "neighbours": {"Mn1": "8 Ir at 2.67 to 2.72 Å, 2 Rh at 2.70 Å and 2 Mn at 2.71 Å [cuboctahedron]", "Mn2": "7 Ir (3 at 2.69 and 4 at 2.70 Å), 3 Rh (1 at 2.69 and 2 at 2.71 Å) and 2 Mn at 2.71 Å [cuboctahedron]", "Rh1": "3 Mn (1 at 2.69 and 2 at 2.70 Å) and 9 Ir (5 at 2.70, 2 at 2.71 and 2 at 2.72 Å) [cuboctahedron]", "Rh2": "10 Ir (8 at 2.70 and 2 at 2.71 Å) and 2 Mn at 2.71 Å [cuboctahedron]", "Ir1 and Ir2": "7 Ir at 2.69 to 2.72 Å, 4 Rh at 2.70 to 2.71 Å and 1 Mn at 2.70 to 2.71 Å [cuboctahedron]", "Ir3": "4 Mn (2 at 2.67, 1 at 2.69 and 1 at 2.70 Å), 6 Ir (1 at 2.67, 2 at 2.71 and 3 at 2.72 Å) and 2 Rh at 2.71 Å [cuboctahedron]", "Ir4": "7 Ir at 2.67 to 2.71 Å, 3 Rh at 2.70 Å and 2 Mn at 2.72 Å [cuboctahedron]", "Ir5": "3 Mn (1 at 2.67 and 2 at 2.70 Å), 3 Rh at 2.70 Å and 6 Ir (4 at 2.71 and 2 at 2.72 Å) [cuboctahedron]", "Ir6": "5 Ir (2 at 2.69, 1 at 2.70 and 2 at 2.71 Å), 4 Mn (3 at 2.69 and 1 at 2.70 Å) and 3 Rh (1 at 2.70 and 2 at 2.72 Å) [cuboctahedron]"}, "shortest_distances_of_other_pairs_Å": {"Rh–Rh": 3.81}, "lowest_mixture_of_other_formulas": [{"formula": "MnIr7", "space_group": "Fm-3m", "share_of_atoms": 0.4, "formation_energy_eV_per_atom": -0.144, "structure_is_from": "Alexandria"}, {"formula": "MnIr", "space_group": "P4/mmm", "share_of_atoms": 0.3, "formation_energy_eV_per_atom": -0.471, "structure_is_by_analogy": true}, {"formula": "Rh2Ir", "space_group": "Immm", "share_of_atoms": 0.3, "formation_energy_eV_per_atom": -0.025, "structure_is_from": "Alexandria"}], "energy_above_that_mixture_meV_per_atom": 20}, "run_times": {"relaxation_and_ground_state": ["The learned potential PET-OMat, first guess at the structure, which DFT may not use (10 atoms): 10 s on 4 vCPUs (AMD EPYC).", "r²SCAN single point (10 atoms, 72 k-points, spin-polarised): 34 s on 4 vCPUs (Intel Xeon).", "r²SCAN single point, 18 runs (spin-polarised): from 11 s (10 atoms, 288 k-points, light settings) to 3.0 min (40 atoms, 72 k-points, light settings) on 16 vCPUs, summing to 17 min.", "r²SCAN relaxation, 3 runs (spin-polarised): from 65 s (10 atoms, 288 k-points, 5 steps) to 1.8 min (20 atoms, 140 k-points, 6 steps) on 16 vCPUs (Intel Xeon), summing to 4.1 min.", "r²SCAN single point with band energies (20 atoms, 336 k-points, bands at 232 k-points, spin-polarised): 5.6 min on 16 vCPUs (Intel Xeon).", "r²SCAN single point with density of states (20 atoms, 72 k-points, 576-point k-mesh for the density of states, spin-polarised): 1.8 min on 16 vCPUs (Intel Xeon).", "r²SCAN+SOC single point with density of states (20 atoms, 72 k-points, 576-point k-mesh for the density of states): 2.7 min on 16 vCPUs (Intel Xeon).", "Together these used 8.3 vCPU-hours."]}}